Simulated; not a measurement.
{"formula": "Sb3SBr7", "space_group": "Cm", "property": "orbital make-up of the electronic states", "method": {"name": "r²SCAN+rVV10, with Löwdin's projections of the states", "program": "our DFT code", "known_error": "In our tests on 61 crystals, our DFT code and VASP agreed within 0.05 eV on a centre and 1 point on a share nine times in ten, but another choice of orbitals often changes a share by 10 to 60% of itself, and typically moves a centre by 0.1 eV, or by 0.3 for an early metal's d and 0.7 for a metal's p."}, "notes": ["Our DFT code projects the states on free atoms' orbitals, made orthogonal by Löwdin's method, and our own script averages over energy, so counts and shares are approximate.", "A shell's centre is the mean energy of the middle 80% of its filled states, over all its element's atoms, and its marks are the means around their 10% and 90% points. Its count includes its share of the bonds, so a formally empty shell has one too.", "Energies are from the valence-band top, and states are counted down to −17 eV. A shell may have gaps between its marks, so its centre is a mean and needn't be a level. Weight in a distant band can pull a mark far out, and the centre too.", "The shares of the highest filled and the lowest empty state are means over any states that are degenerate with them. Those within 0.3 eV can differ, since a flatter band nearby can outweigh that state.", "The rest of the states lies in shells that aren't named, such as most elements' outer s, or in no orbital, as between the atoms.", "These states are calculated without spin–orbit coupling, which would split Br 4p and Sb 5p.", "The remaining notes are on the crystal's structure and ground state.", "The gap of a halide in r²SCAN+rVV10 is typically 25 to 35% too narrow, by our tests."], "values": {"filled_shells": {"Sb 5s": {"electrons_per_atom": 1.9, "centre_eV": -7.68, "lower_mark_eV": -12.0, "upper_mark_eV": -0.5}, "Sb 5p": {"electrons_per_atom": 2.2, "centre_eV": null, "lower_mark_eV": null, "upper_mark_eV": -2.2}, "S 3p": {"electrons_per_atom": 4.5, "centre_eV": -2.48, "lower_mark_eV": null, "upper_mark_eV": -0.4}, "Br 4p": {"electrons_per_atom": 5.3, "centre_eV": -2.12, "lower_mark_eV": -4.1, "upper_mark_eV": -0.8}}, "shares_within_0.3_eV_of_the_valence_band_top_percent": {"Br 4p": 61, "Sb 5s": 17, "S 3p": 17, "Sb 5p": 4, "the rest": 1}, "shares_within_0.3_eV_of_the_conduction_band_bottom_percent": {"Sb 5p": 66, "Br 4p": 17, "S 3p": 2, "Sb 5s": 1, "the rest": 14}, "shares_of_the_highest_filled_state_percent": {"Br 4p": 59, "S 3p": 19, "Sb 5s": 18, "Sb 5p": 3, "the rest": 1}, "shares_of_the_lowest_empty_state_percent": {"Sb 5p": 68, "Br 4p": 14, "S 3p": 1, "Sb 5s": 1, "the rest": 15}}, "structure": {"cell": {"a": 12.54, "b": 8.013, "c": 9.503, "beta": 131.22}, "sites": [["Sb", "2a", 0, 0, 0], ["Sb", "4b", 0.2572, 0.2432, 0.4759], ["S", "2a", 0.0639, 0, 0.315], ["Br", "2a", 0.4721, 0, 0.6537], ["Br", "2a", 0.5527, 0, 0.3198], ["Br", "2a", 0.9823, 0, 0.6449], ["Br", "4b", 0.2449, 0.2594, 0.1929], ["Br", "4b", 0.313, 0.2605, 0.8652]], "relaxed_in": "r²SCAN+rVV10", "starting_structure": "a calculated one from the Alexandria database"}, "ground_state": {"method": "r²SCAN+rVV10", "program": "our DFT code", "energy_above_hull_meV_per_atom": 34, "magnetic_order": "none"}, "notes_on_the_results": {"notes": ["Part of Sb 5p lies far down, among the s bands, which pull its lower mark down to −12.4 eV, and can pull its centre too, which comes out at −4.32 eV, so neither is given as a value.", "Part of S 3p lies far down, among the s bands, which pull its lower mark down to −5.8 eV, so that isn't given as a value."]}, "run_times": {"this_property": ["Our DFT code, r²SCAN+rVV10 single point with density of states (11 atoms, 4×4×4 k-mesh, 9×9×9 k-mesh for the density of states): 45 s on 16 vCPUs (AMD EPYC)."]}}